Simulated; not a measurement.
{"property": "capture of carriers at a defect's level", "host": "4H-SiC", "formula": "SiC", "space_group": "P6_3mc", "defect": "Mg on a site of Si next to O on a site of C", "symbol": "Mg_Si–O_C", "level": "(+1/0)", "lies_on": "the hexagonal site of C and the quasi-cubic site of Si", "series": ["Capture at the levels of Mg_Si–O_C in 4H-SiC", "Capture at the (+1/0) level of Mg_Si in 4H-SiC, alone and with a neighbouring defect", "Capture at the (+1/0) level of O_C in 4H-SiC, alone and with a neighbouring defect"], "method": "Every value is calculated by DFT, and not measured, in our plane-wave PAW DFT code. Each is under its method's name: the screened hybrid HSE06; DD-r²SCAN, which is r²SCAN with a share of 1/ε∞ = 0.151 of unscreened exact exchange; the middle-range hybrid HISS; or plain r²SCAN, whose gap is too narrow. The cell has 160 sites, on r²SCAN's lattice, with a shifted 2×2×2 k-mesh and smooth cutoffs centred on 510 eV (HSE06 and HISS) and 540 eV (DD-r²SCAN and r²SCAN). Each charge's start came from a search of many sites, shapes and spins in r²SCAN and HSE06, on an earlier build. HSE06 relaxed those starts. To find two states that a downhill path joins, one charge's structure is then given the other charge and relaxed. Each method relaxed both states at those spins, and followed each along the line through the minima, with closed shells kept unpolarised. Lower electronic states were searched for at both minima's structures, and not at the other points. The points take a looser SCF tolerance than the default, which moved a test's energy by under 0.2 meV. Where the carrier leaves its orbital on the defect, the difference of the two curves is extended as a straight line. Levels have Kumagai and Oba's correction (Phys. Rev. B 89, 195205), and count from that method's own band edges. The ions beyond the cell are added, as a second vibration that a point charge displaces, to the relaxation energies, Huang–Rhys factors, light, barriers and cross-sections. Cross-sections follow Alkauskas, Yan and Van de Walle (Phys. Rev. B 90, 075202), on each method's anharmonic curves. All take HSE06's electron–phonon coupling with the bands within 26 meV of the edge, uncorrected for the cell's charge, and a point charge's Sommerfeld factor at HSE06's harmonic mean mass. That analysis is by our own code. There is no spin–orbit coupling, dispersion term, vibrational entropy or narrowing of the gap by vibrations.", "lab_check": {"result": "This kind missed most of the marks that were set before it was compared with measurements. Only its levels passed. The figures are HSE06's, mostly for Si, Ge and GaN, and no gate oxide or silicon nitride was checked.", "levels": "Passed in HSE06 and DD-r²SCAN, and missed in the other two. 55 of 57 were found, and missed by 0.13 eV on average (10% of the gap), and by up to 0.67. DD-r²SCAN's missed by 0.13, HISS's by 0.18 and r²SCAN's by 0.28. Differences within a host missed by 0.14 eV, which is 90% of their mean size, though those over 0.2 eV had the right sign in 93% of pairs. The only three in oxides (Ga₂O₃ and ZnO) were all about 0.4 eV too shallow (34 to 71% of their depth). HSE06's gaps of GaN and AlN are 8% too narrow, and the other hybrids' 5 to 16% too wide. Oxides' gaps may be further off.", "relaxation_energies": "Missed. 20 were too large by 0.17 eV on average (53% of the measured mean), as an offset and not a factor, and the other hybrids' were larger still. In GaN about 0.07 eV of that comes from how the measured ones are defined. Changes within a host were good to 28%, and those over 0.1 eV had the right sign in 96% of pairs. Ten phonon energies were 37% too low, largely as they leave out the ions beyond the cell.", "light": "Missed. All 16 energies were too low, by 0.45 eV on average (17%; DD-r²SCAN's missed by 12% and HISS's by 11%) and by up to 1.3 in ZnO, though changes over 0.2 eV within a host all had the right sign. Ten widths in GaN were within 11% on average, but their order was unreliable.", "cross_sections": "Missed badly. 30 of 44 got a value. The 16 that release under three times their relaxation energy were off by a median factor of 10, and by up to 10⁵. The other 14 were off by a median factor of about 6,000, and by up to 10¹⁰ or more, nearly all too low, as were all 7 at attractive centres.", "barriers": "Missed. The cross-sections' own had a value for only 11, which missed by 0.02 eV on average, or as much as their size. Of the 16 classical barriers on the curves, 8 were under 0.1 eV, and the rest were 0.12 to 2.3 eV. So a high barrier or a small cross-section here doesn't show that the real capture is slow."}, "known_error": "A random sample, of 69 levels of 25 defects, was repeated in HSE06 in a cell about twice as large, at one k-point. In gaps over 2 eV the levels moved by 0.3% of the gap on average, the relaxation energies by 1.5% of their mean and the barriers by 5% of theirs. In narrower gaps those were 1.3%, 7% and 27%, the last mostly in a few cases. Cross-sections typically moved under twofold, but at worst by over 10⁵ (in Ge). By the later, fuller set of those repeats, about one in nine distances between the minima, and one in seven Huang–Rhys factors, moved by 10% or more. Searching 26 crossings in all coordinates changed their barriers by about 20% of their mean, and lowered 5 by over 0.1 eV. In a small cell, VASP's HSE06 repeated 172 sums of the two relaxation energies to 0.3% of their mean in the wider gaps, and to 0.5% in the narrower. In one more it ended in another electronic state, and was 55% higher. A barrier that rests on an extended curve is rough. Searching 61 defects again, with three times the random moves, found a lower state at 7 of their 183 stable charges (4%).", "definitions": "Q is the mass-weighted distance along the straight line from the higher charge's minimum (x = 0) to the lower's (x = 1). A charge's relaxation energy is its energy at the other's structure above its own minimum. Its phonon energy is from the cell's curvature along Q about that minimum, and its Huang–Rhys factor counts the phonons in its relaxation. A barrier on the curves is the least classical energy at which the two states meet, with the carrier at its band's edge. Tunnelling or a crossing off the line can make a real activation energy far lower, and a repulsive centre's field adds to it. Marcus's is (released − λ)²/4λ, for the mean relaxation energy λ, where the two are within twofold. A capture is inverted if it releases more than the final charge's relaxation energy. Light's energies are vertical ones, between the level and that band's edge. They're given where they lie in the gap and both charges keep the carrier on the defect, and don't show that it glows. A width is at half height, for a Gaussian. It takes one vibration along the line for all those in the cell, and so is narrower than they would give wherever soft and stiff ones both take part. A cross-section is for direct capture by many phonons alone, into one final structure, and is the coefficient over √(3kT/m), with the density-of-states mass. It leaves out capture through excited or hydrogen-like states, other vibrations, Auger capture and light, so a real one can be far larger. The carrier is taken to be in its band, though many oxides trap holes by themselves. A host's atom between the sites, with an empty site beside it, has sometimes just swung aside by about 1 Å, with its bonds whole. A small v is a vacancy.", "band_gap_eV": {"HSE06": 3.14, "DD-r²SCAN": 3.5, "HISS": 3.68, "r²SCAN": 2.61}, "level_above_valence_band_eV": {"HSE06": 0.31, "DD-r²SCAN": 0.46, "HISS": 0.55, "r²SCAN": 0.06}, "distance_between_the_minima_u½Å": {"HSE06": 0.77, "DD-r²SCAN": 0.79, "HISS": 0.87, "r²SCAN": 0.63}, "longest_move_of_an_atom_Å": {"HSE06": 0.07, "DD-r²SCAN": 0.07, "HISS": 0.08, "r²SCAN": 0.05}, "part_of_each_relaxation_energy_from_ions_beyond_the_cell_eV": 0.09, "states": [{"charge": 1, "net_spin_μB": 1, "structure_in_HSE06": "One Mg lies on a 4-fold site of Si, with 3 C at 2.05 to 2.16 Å and 1 O at 2.09 Å. One O lies on a 4-fold site of C, with 3 Si at 1.90 to 1.92 Å and 1 Mg at 2.09 Å. Those two atoms are 2.09 Å apart.", "relaxation_energy_eV": {"HSE06": 0.31, "DD-r²SCAN": 0.34, "HISS": 0.44, "r²SCAN": 0.2}, "phonon_energy_meV": {"HSE06": 59, "DD-r²SCAN": 60, "HISS": 63, "r²SCAN": 54}, "Huang_Rhys_factor": {"HSE06": 4.6, "DD-r²SCAN": 4.9, "HISS": 6.3, "r²SCAN": 2.8}}, {"charge": 0, "net_spin_μB": 0, "structure_in_HSE06": "One Mg lies on a 4-fold site of Si, with 3 C at 2.06 to 2.07 Å and 1 O at 2.14 Å. One O lies on a 4-fold site of C, with 3 Si at 1.90 to 1.91 Å and 1 Mg at 2.14 Å. Those two atoms are 2.14 Å apart.", "relaxation_energy_eV": {"HSE06": 0.4, "DD-r²SCAN": 0.42, "HISS": 0.51, "r²SCAN": 0.29}, "phonon_energy_meV": {"HSE06": 67, "DD-r²SCAN": 68, "HISS": 70, "r²SCAN": 66}, "Huang_Rhys_factor": {"HSE06": 5.3, "DD-r²SCAN": 5.7, "HISS": 6.8, "r²SCAN": 3.8}}], "electron_capture": {"reaction": "Mg_Si–O_C(+1) + e⁻ → Mg_Si–O_C(0)", "centre": "attractive", "energy_released_eV": {"HSE06": 2.83, "DD-r²SCAN": 3.04, "HISS": 3.14, "r²SCAN": 2.55}, "barrier_on_the_curves_eV": {"HSE06": "over 2.5", "DD-r²SCAN": "over 2.5", "HISS": "over 2.5", "r²SCAN": "over 2.5"}, "Marcus's_barrier_eV": {"HSE06": "over 2.5", "DD-r²SCAN": "over 2.5", "HISS": "over 2.5", "r²SCAN": "over 2.5"}, "emitted_light_eV": {"HSE06": 2.44, "DD-r²SCAN": 2.62, "HISS": 2.63, "r²SCAN": 2.26}, "its_width_at_0_K_eV": {"HSE06": 0.43, "DD-r²SCAN": 0.44, "HISS": 0.47, "r²SCAN": 0.38}, "absorbed_light_that_frees_the_carrier_eV": {"DD-r²SCAN": 3.38, "HISS": 3.58}, "doubts_on_the_cross_section": "In HSE06 the capture releases over three times its relaxation energy, where one vibration gives far too little, and other routes usually take over. An attractive centre often captures much faster through its hydrogen-like states.", "direct_multiphonon_cross_section_at_300_K_cm²": {"HSE06": "under 1e-24", "DD-r²SCAN": "under 1e-24", "HISS": "under 1e-24", "r²SCAN": "under 1e-24"}, "in_HSE06": {"coupling_eV_per_u½Å": 0.0087, "coupling_taken_at": "Mg_Si–O_C(0)", "Sommerfeld_factor_at_300_K": 9.5}}, "hole_capture": {"reaction": "Mg_Si–O_C(0) + h⁺ → Mg_Si–O_C(+1)", "centre": "neutral", "energy_released_eV": {"HSE06": 0.31, "DD-r²SCAN": 0.46, "HISS": 0.55, "r²SCAN": 0.06}, "barrier_rests_on_an_extended_curve_in": "DD-r²SCAN and HISS", "barrier_on_the_curves_eV": {"HSE06": 0.0, "DD-r²SCAN": 0.02, "HISS": 0.01, "r²SCAN": 0.03}, "Marcus's_barrier_eV": {"HSE06": 0.0, "DD-r²SCAN": 0.0, "HISS": 0.0, "r²SCAN": 0.03}, "emitted_light_eV": {"DD-r²SCAN": 0.12, "HISS": 0.11}, "absorbed_light_that_frees_the_carrier_eV": {"HSE06": 0.7, "DD-r²SCAN": 0.88, "HISS": 1.06, "r²SCAN": 0.35}, "doubts_on_the_cross_section": "A value over 2.6e-14 cm² passes what s-wave scattering allows at 300 K, so it only shows that the capture is very fast.", "direct_multiphonon_cross_section_at_300_K_cm²": {"HSE06": 3.3e-14, "DD-r²SCAN": 2.7e-14, "HISS": 3.1e-14, "r²SCAN": 1.2e-14}, "its_range_among_the_hybrids_in_decades": 0.1, "in_HSE06": {"coupling_eV_per_u½Å": 0.11, "coupling_taken_at": "Mg_Si–O_C(+1)", "Sommerfeld_factor_at_300_K": 1.0, "coefficient_at_300_K_cm³_per_s": 3e-07, "cross_section_cm²": {"150 K": 4.7e-14, "450 K": 2.5e-14}, "its_activation_energy_near_300_K_eV": -0.02}}, "agreement_between_methods": {"the_level_lies": {"in the gap's lower half": "HSE06, DD-r²SCAN, HISS and r²SCAN"}, "the_lower_barrier_on_the_curves_is": {"the hole's": "HSE06, DD-r²SCAN, HISS and r²SCAN"}, "the_electron's_capture_is": {"inverted": "HSE06, DD-r²SCAN, HISS and r²SCAN"}, "the_hole's_capture_is": {"not inverted": "HSE06 and r²SCAN", "inverted": "DD-r²SCAN and HISS"}, "range_of_λ_among_the_hybrids_as_percent_of_its_mean": 30}, "atoms_in_HSE06": {"orbital_that_takes_the_carrier": "By Löwdin's projections at x = 0.5 and one k-point, which can make like atoms differ, it has 47% on C3 (mostly p), 7% on C1 (mostly p), 7% on C2 (mostly p), 6% on C5 (mostly p) and 5% on C6 (mostly p), and 7% on the half of the atoms that is furthest from the defect.", "bonds_and_near_distances_that_change_most_Å_from_+1_to_0": ["C3–Mg1 2.164 → 2.060", "Si4–C3 1.864 → 1.815", "Mg1–O1 2.089 → 2.136", "C3–Si5 1.851 → 1.806", "C3–Si6 1.857 → 1.824", "C4–Si5 1.871 → 1.896"], "columns": "atom | place at x = 0, in Å from the defect's middle | move to x = 1, in Å | moments at x = 0 and 1, in μB | Bader charges likewise", "nearest_atoms": ["Mg1 | -0.01 0.99 0.34 | 0.02 0.04 0.01 | 0.06 0.00 | 1.65 1.65", "O1 | 0.01 -0.99 -0.34 | -0.01 0.00 0.00 | 0.00 0.00 | -1.73 -1.73", "Si1 | 1.61 -1.73 0.40 | 0.00 0.02 -0.01 | 0.00 0.00 | 2.90 2.90", "Si2 | 0.01 -0.81 -2.23 | 0.00 0.01 0.00 | 0.00 0.00 | 2.90 2.89", "Si3 | -1.60 -1.73 0.39 | 0.01 0.01 0.00 | 0.00 0.00 | 2.90 2.90", "C1 | -1.68 1.99 -0.32 | -0.02 -0.01 0.00 | 0.04 0.00 | -2.86 -2.90", "C2 | 0.03 1.01 2.41 | -0.02 -0.01 0.02 | 0.05 0.00 | -2.84 -2.89", "C3 | 1.76 2.03 -0.32 | -0.05 -0.05 0.01 | 0.43 0.00 | -2.46 -2.90", "Si4 | 1.58 1.92 -2.17 | 0.01 0.00 0.05 | 0.04 0.00 | 2.86 2.87", "Si5 | 3.12 1.01 0.41 | -0.03 0.04 -0.04 | 0.04 0.00 | 2.87 2.88", "Si6 | 1.55 3.73 0.40 | 0.02 -0.06 -0.03 | 0.03 0.00 | 2.87 2.87", "C4 | 3.09 1.01 2.28 | 0.00 0.00 -0.01 | 0.00 0.00 | -2.86 -2.86", "C5 | 4.65 1.90 -0.25 | 0.02 -0.01 0.01 | 0.05 0.00 | -2.81 -2.86", "C6 | 3.10 4.59 -0.24 | 0.00 0.01 0.01 | 0.04 0.00 | -2.81 -2.86"]}, "curves_in_HSE06": {"columns": "x | Q in u½Å | the cell's energy in eV above its own minimum, of Mg_Si–O_C(+1) | of Mg_Si–O_C(0). Brackets mark a point that the curve leaves out, as one charge's electrons are changing their state there or before it, and a dash one that wasn't obtained.", "points": ["-3.22 | -2.48 | 2.590 | 4.834", "-2.36 | -1.81 | 1.395 | 3.167", "-1.55 | -1.19 | 0.602 | 1.883", "-0.76 | -0.59 | 0.146 | 0.930", "0.00 | 0.00 | 0.000 | 0.307", "0.25 | 0.19 | 0.015 | 0.174", "0.50 | 0.39 | 0.059 | 0.078", "0.75 | 0.58 | 0.131 | 0.020", "1.00 | 0.77 | 0.226 | 0.000", "1.67 | 1.28 | (0.426) | 0.144", "2.36 | 1.81 | – | 0.608", "3.04 | 2.34 | – | 1.408", "3.75 | 2.89 | – | 2.609"]}, "host_crystal": {"primitive_cell_Å": ["3.0779 0.0000 0.0000", "-1.5390 2.6655 0.0000", "0.0000 0.0000 10.0772"], "supercell_matrix": [[0, 4, 0], [2, -1, -1], [-5, -2, 0]], "nearest_image_Å": 12.3, "means_over_directions_in_r²SCAN": {"optical_permittivity": 6.64, "static_permittivity": 10.0, "mean_longitudinal_optical_phonon_meV": 121}, "masses_of_one_band_and_valley_in_HSE06": {"electron": {"density_of_states": 0.35, "harmonic_mean": 0.34}, "hole": {"density_of_states": 1.6, "harmonic_mean": 0.68}}}, "run_times": ["HSE06 relaxation and search for lower electronic states in our DFT code, 3 runs (160 atoms): 24 to 29 s each on one H100.", "HSE06 in our DFT code: both charges' relaxations, the points of both curves, and the searches for lower electronic states (160 atoms): 200 s on one H100.", "HSE06 relaxation of the perfect supercell, and band edges in the primitive cell, in our DFT code (160 atoms): 17 s on one H200.", "HSE06 electron–phonon couplings with the band edges in our DFT code (160 atoms): 143 s on one H100.", "DD-r²SCAN in our DFT code: both charges' relaxations, the points of both curves, and the searches for lower electronic states (160 atoms): 290 s on one H100.", "DD-r²SCAN relaxation of the perfect supercell, and band edges in the primitive cell, in our DFT code (160 atoms): 22 s on one H200.", "HISS in our DFT code: both charges' relaxations, the points of both curves, and the searches for lower electronic states (160 atoms): 265 s on one H100.", "HISS relaxation of the perfect supercell, and band edges in the primitive cell, in our DFT code (160 atoms): 24 s on one H200.", "r²SCAN in our DFT code: both charges' relaxations, the points of both curves, and the searches for lower electronic states (160 atoms): 1,359 s on 32 vCPUs (Intel Xeon 6975P-C).", "r²SCAN relaxation of the perfect supercell, and band edges in the primitive cell, in our DFT code (160 atoms): 27 s on 32 vCPUs (AMD EPYC)."]}